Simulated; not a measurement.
{"title": "Diffusion of Zr through NbC, by Nb vacancies", "series": ["Guests in NbC, on the Nb site", "Zr in conducting carbides, on a metal's site"], "method": "Plane-wave PAW DFT in our DFT code, in a neutral periodic cell of the ideal crystal, of fixed size, at 0 K, with no zero-point energy or spin–orbit coupling. The learned potential PET-OMat-S 1.0 proposed starting structures, and gives none of the values. r²SCAN relaxed them with quicker settings: a 2×2×2 k-mesh, a smearing of 0.2 eV, coarser grids, larger cores for a host's late metals, and plane waves that fade out around 390 eV. r²SCAN's energies are single points at those structures, on a 5×5×5 mesh (interpolated from a coarser one) with that cutoff at 390 eV and a search for lower electronic and magnetic states, and are extrapolated from a smearing of 0.1 eV to none. PBEsol, RPBE and optB86b-vdW gave single points on the coarse mesh, with spin only where r²SCAN has moments and with those structures stretched to each one's own lattice, and take r²SCAN's correction for the mesh.", "search": "The potential found 44 forms and tried 231 paths between them. r²SCAN then made 31 relaxations, screened the saddles that could matter by single points, and made 18 climbing-image elastic bands, from bent starts. No saddle's vibrations were calculated. The search allows one vacancy, within 5.8 Å of the guest, and at most one host atom on a wrong site, so it leaves out clusters of vacancies. This is diffusion through the perfect lattice, while in a real film grain boundaries are often much faster.", "definitions": "The migration barrier is the highest saddle of the lowest path found on which the guest can travel without end, over the defect's lowest form. The pair has to travel as a whole, so the vacancy must also get round the guest, or leave it and come back. A binding energy is positive where the two attract. The activation energies are the highest saddle over the lone guest on its site, with and without the cost of making the vacancy, and hold at low temperature while few guests are paired. But where a vacancy costs less than the binding energy, most guests on these sites are paired in equilibrium, so the one with equilibrium vacancies counts from the pair, and equals the migration barrier. Clusters aren't allowed for. A guest that prefers another sort of site has to pay that difference too. A removed host atom goes to a reservoir at either of two limits. Each is where the host meets that pure element (body-centred cubic Nb; diamond) or, if that comes first, where the other element's vacancies cost nothing. Each method has its own limits, which are named as in r²SCAN. These are outer bounds, which ignore antisites, the host's other compounds and any that the guest would form. A relaxation volume is by how much the defect would swell a free crystal, and directions are on the conventional cell's three axes.", "known_errors": "Against measurements, the main method's activation energies with equilibrium vacancies, taken at a pure element's chemical potential or midway between the two and not at these records' narrower limits, were 51% off on average (2.25 eV, and at worst 101% too high, for Mo in MoSi₂) for 10 cases in TiC, ZrC, NbC, NiAl, MoSi₂, TiSi₂, CoSi₂ and TiN, and 9 were too high. That misses our mark for the values. The other functionals erred alike. The cell's size and the search's limits explain a part. The rest, which wasn't tested, is probably that real samples are off stoichiometry, and diffuse by clusters of defects or along boundaries. So diffusion in a real film may be many decades faster. The barrier wasn't checked apart from the other terms. In tests, a final mesh 1.6 times as dense moved 9 barriers by 0.01 eV on average (0.4% of their size, and 0.03 eV at most), and 21 vacancies' formation energies by 0.03 eV on average (1.4% of their size, and 0.13 eV at most). Cells of twice the size moved 14 barriers by 0.09 eV on average (3.0% of their size, and 0.39 eV at most), and 12 vacancies' formation energies by 0.07 eV on average (2.3% of their size, and 0.29 eV at most). VASP in our DFT code's place moved 7 barriers by 0.01 eV on average (0.3% of their size, and 0.02 eV at most), and 4 vacancies' formation energies by 0.01 eV on average (0.3% of their size, and 0.02 eV at most). The search can miss a lower path or form. Of 53 routes that a test searched again, twice as hard and with other potentials, 4 ended with a saddle or a resting form over 0.1 eV lower, and 2 with one that much higher, by up to 23% of the barrier. Binding energies are less sure in proportion. The denser mesh moved 7 of them by 0.03 eV on average (9% of their size, and 0.06 eV at most), and the larger cells moved 10 by 0.04 eV (10%, and 0.14 eV at most).", "host": {"name": "NbC", "structure": "rock salt", "space_group": "Fm-3m (225)", "r²SCAN lattice constants, Å": [4.482, 4.482, 4.482], "r²SCAN bulk modulus, GPa": 311, "supercell": "128 sites, at least 12.68 Å from their images", "formation energy, eV per atom": {"r²SCAN": -0.69, "PBEsol": -0.63, "RPBE": -0.61, "optB86b-vdW": -0.65}, "r²SCAN mean Bader charges, e": {"Nb": 1.85, "C": -1.85}, "r²SCAN chemical potentials, in eV from the pure elements'": {"Nb-rich (where C vacancies cost nothing)": {"Nb": -1.32, "C": -0.06}, "C-rich": {"Nb": -1.38, "C": 0.0}}}, "values": {"migration barrier, eV": {"r²SCAN": 4.96, "PBEsol": 5.28, "RPBE": 4.82, "optB86b-vdW": 5.11}, "vacancy's formation energy, eV": {"against pure Nb": {"r²SCAN": 4.43, "PBEsol": 4.94, "RPBE": 4.22, "optB86b-vdW": 4.68}, "Nb-rich (where C vacancies cost nothing)": {"r²SCAN": 3.11, "optB86b-vdW": 3.5}, "C-rich": {"r²SCAN": 3.04, "optB86b-vdW": 3.38}}, "activation energy with equilibrium vacancies, eV": {"Nb-rich (where C vacancies cost nothing)": {"r²SCAN": 8.1, "optB86b-vdW": 8.66}, "C-rich": {"r²SCAN": 8.04, "optB86b-vdW": 8.53}}, "binding energy of the lowest pair, eV": {"r²SCAN": -0.03, "PBEsol": -0.05, "RPBE": -0.04, "optB86b-vdW": -0.04}, "activation energy at a fixed concentration of vacancies, eV": {"r²SCAN": 4.99, "PBEsol": 5.33, "RPBE": 4.85, "optB86b-vdW": 5.16}, "r²SCAN binding energy of a pair 5.49 Å apart, eV": -0.03, "the path's highest hop that moves the guest": {"in which": "the guest moves 3.07 Å", "its top over the lowest pair, eV": {"r²SCAN": 4.96, "PBEsol": 5.18, "RPBE": 4.81, "optB86b-vdW": 5.05}}, "directions": "That barrier is for travel in all three dimensions.", "agreement": "r²SCAN, PBEsol, RPBE and optB86b-vdW put the migration barrier from 4.82 to 5.28 eV, a spread of 9% of r²SCAN's value."}, "rates": {"about": "Each is log₁₀ of a rate in s⁻¹, as ν exp(−E/kT) with that functional's energy. ν is 5.2 THz, the frequency in a sine-shaped well of the limiting hop's r²SCAN height, length and mass. That leaves out the entropy and the number of equivalent hops, which can add two or more decades, and an error of 0.1 eV is 0.75 decades at 400 °C.", "one pair's passages over the highest saddle": {"100 °C": {"r²SCAN": -54.3, "PBEsol": -58.7, "RPBE": -52.3, "optB86b-vdW": -56.3}, "400 °C": {"r²SCAN": -24.4, "PBEsol": -26.8, "RPBE": -23.3, "optB86b-vdW": -25.6}, "800 °C": {"r²SCAN": -10.6, "PBEsol": -12.1, "RPBE": -9.9, "optB86b-vdW": -11.3}}}, "the lowest form, in r²SCAN": {"form": "The guest is on a site of Nb, 0.01 Å from its centre. Empty site: Nb (5.5 Å from the guest).", "guest's nearest atoms' distances, Å": {"C": [2.28, 2.28, 2.28, 2.28, 2.28, 2.28]}, "guest's Bader charge, e": 1.98, "guest's Bader volume, Å³": 10.6, "guest's moment, μB": 0.0, "relaxation volume, Å³": 0.1, "atoms around the guest (x y z from it, Å)": "C 0.01 0.01 2.28; C -0.01 -0.01 -2.28; C 0.00 2.28 -0.01; C 2.28 0.00 -0.01; C 0.00 -2.28 -0.01; C -2.28 0.00 -0.01; Nb -0.01 -2.24 2.26; Nb -2.24 -0.01 2.26; Nb 0.01 2.25 -2.26; Nb 2.25 0.01 -2.26; Nb -2.26 2.25 -0.02; Nb 2.25 -2.26 -0.02; Nb -2.26 -2.25 0.01; Nb 2.26 2.26 -0.05; Nb 0.00 -2.25 -2.27; Nb -2.25 -0.01 -2.27; Nb 0.05 2.24 2.29; Nb 2.24 0.05 2.29"}, "the highest saddle, in r²SCAN": {"on a hop in which": "the guest moves 3.07 Å", "guest's nearest atoms' distances, Å": {"C": [2.02, 2.02, 2.57, 2.57]}, "guest's Bader charge, e": 1.93, "guest's Bader volume, Å³": 12.2, "guest's moment, μB": 0.0, "relaxation volume, Å³": 5.9, "atoms around the guest (x y z from it, Å)": "C 0.09 1.43 -1.43; C 0.09 -1.43 1.43; C -2.09 1.06 1.06; C -2.09 -1.06 -1.06; C 2.24 1.07 1.07; C 2.24 -1.07 -1.07; Nb -2.28 1.20 -1.21; Nb -2.28 -1.21 1.20; Nb 2.40 1.17 -1.17; Nb 2.40 -1.17 1.17"}, "path": {"about": "Energies here are r²SCAN's with the quicker settings, over form A, which is the lowest with the final ones. These hops can be repeated without end, and each round advances the guest by 1.58 Å along [1 -1 0] on average.", "forms": {"A": {"energy, eV": 0.0, "form": "The guest is on a site of Nb, 0.01 Å from its centre. Empty site: Nb (5.5 Å from the guest)."}, "B": {"energy, eV": 0.13, "form": "The guest is on a site of Nb, 0.05 Å from its centre. Empty site: Nb (3.1 Å from the guest)."}}, "hops": [{"from": "A", "to": "B", "in which": "an atom of Nb moves 3.01 Å", "top, eV": 4.78}, {"from": "B", "to": "B", "in which": "the guest moves 3.07 Å", "top, eV": 4.87}, {"from": "B", "to": "A", "in which": "an atom of Nb moves 3.01 Å", "top, eV": 4.78}]}, "notes_on_the_results": {"doubts": ["In PBEsol and RPBE, unlike r²SCAN, this ideal crystal would gain by forming vacancies or its elements at any chemical potentials, so they have no values at the limits. In PBEsol that may come only from a slight distortion of the perfect supercell."]}, "run_times": ["r²SCAN relaxation of the perfect supercell, in our DFT code (128 atoms): 99 s on 16 vCPUs (AMD EPYC).", "r²SCAN single points at the full cutoff, on the fine mesh with a search for lower electronic states, and on the coarse mesh, in our DFT code, 2 runs (127 to 128 atoms): 658 to 736 s each on 16 vCPUs (AMD EPYC).", "single points in PBEsol, RPBE, optB86b-vdW, in our DFT code, 2 runs (127 to 128 atoms): 96 s each on 8 vCPUs (AMD EPYC).", "relaxations of a reference crystal or molecule in each functional, in our DFT code, 8 runs (1 to 8 atoms): 4 to 13 s each on 8 vCPUs (AMD EPYC).", "a search for forms and paths with the learned potential PET-OMat-S 1.0, which only proposes structures (127 atoms): 6,025 s on 8 vCPUs (AMD EPYC).", "a stretch of the search for the lowest path, which is many r²SCAN relaxations and elastic bands, in our DFT code (127 atoms): 455 s on one H100.", "r²SCAN single points at the full cutoff, on the fine mesh with a search for lower electronic states, and on the coarse mesh, in our DFT code, 4 runs (127 to 128 atoms): 26 to 36 s each on one H100.", "single points in PBEsol, RPBE, optB86b-vdW, in our DFT code, 2 runs (127 to 128 atoms): 18 to 19 s each on one H100.", "a search for single sites' forms with the learned potential PET-OMat-S 1.0, which only proposes structures, 2 runs (127 to 128 atoms): 66 to 439 s each on 4 vCPUs (AMD EPYC, Intel Xeon).", "r²SCAN relaxations of one site, in our DFT code, 2 runs (127 to 128 atoms): 196 to 807 s each on 8 vCPUs (AMD EPYC, AMD EPYC 9755)."]}